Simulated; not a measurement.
{"step": "Co(EtCp)* → Co* + (EtCp)*", "abbreviations": {"EtCp": "ethylcyclopentadienyl, C7H9"}, "face": "Co(0001)", "about": "Part of a network of reactions for the thermal atomic layer deposition of Co on itself. The slab was cut from the crystal at rev-vdW-DF2's lattice (a = 2.478, c = 4.003 Å), and is 6.0 Å thick, with its lowest 50% of atoms held. It's a magnet in rev-vdW-DF2, with up to 1.7 μB on an atom, and the learned potentials that proposed its structures take no spin. In rev-vdW-DF2's tests of this slab with Cl, CO and an adatom, a finer k-mesh than the energies' moved an energy of adsorption by up to 0.02 eV (1.2%), a wider cell (where the site was the same) by 0.01 eV (0.7%), and more held layers by 0.02 eV (0.9%), where the percentages are of those energies' mean size. r²SCAN+rVV10 makes the clean slab a stronger magnet than rev-vdW-DF2 does (1.80 μB an atom against 1.67), and can stand apart on it: counted from CH₄ and H₂, it puts a C atom 0.67 eV higher, against at most 0.13 on the pure metals without spin.", "method": "Plane-wave PAW DFT in our DFT code. rev-vdW-DF2 made the structures and vibrations, from starts that learned potentials proposed, and r²SCAN+rVV10, optB88-vdW and RPBE are single points on those structures. optB88-vdW is close kin to rev-vdW-DF2, so their agreement shows little, and RPBE has no dispersion, so it binds large fragments too weakly. A star marks what is adsorbed. Each fragment is alone in its cell on a clean face, where a film that grows is crowded and rough. Energies are electronic, with no zero-point energy unless they say so. The slab is Co64, with its lowest 32 atoms held, in a cell of 0.85 nm² by 22.5 Å, with a dipole correction. Its k-mesh is 2×2 shifted for structures and 3×3 shifted for energies, which are extrapolated from a Gaussian smearing of 0.2 eV. Each energy had a search for lower electronic states. rev-vdW-DF2's also tested for a magnet, and the other methods have spin only where it found one. Wavenumbers are with the slab held still, so by the reduced mass the stretch of a bond to one of its atoms is too low, by up to about half where that atom is much the lighter. Reactants and products are each at their lowest found, and apart, from runs that aren't among those timed here. Atoms count as bonded within 1.22 times the sum of their covalent radii plus 0.1 Å, and hollows of different stacking aren't told apart.", "search": "The learned potential PET-MAD began 32 scans, and refined the lowest, which it also tried at 24 other places. Another learned potential climbed from 32 copies of the lowest tops. DFT tried 4 of the lowest paths, and a lower one may exist. Moves between sites and conformers are taken to be faster than the step. One calculator jumped between all these structures, which is the likely cause of any warning on its trajectory's energy.", "known_errors": ["Against 15 barriers of small molecules on Ru, Rh, Ir and NiAl, derived from measurements (three are those of functionals that match molecular beams, one of them RPBE), the mean absolute error was 0.41 eV (46% of the mean size) in rev-vdW-DF2, 0.50 (55%) in r²SCAN+rVV10, 0.35 (39%) in optB88-vdW and 0.16 (18%) in RPBE. On average rev-vdW-DF2 put the 7 from the gas 0.56 eV (77%) too low, the 5 splittings on the surface 0.29 eV (31%) too low and the 3 recombinations 0.28 eV (22%) too high. In rev-vdW-DF2, 29 differences between them of over 0.2 eV (0.87 on average) were 58% off, and 86% had the right sign. So rev-vdW-DF2 missed our pass mark (0.2 eV and 25%, with differences under 50% off and 85% right in sign). RPBE met it. Trends between faces are barely tested. No measured case had a halogen, a precursor or a large ligand, or was on Mo or a silicide.", "In all 26 whole reactions that were checked against tabulated enthalpies (of metal halides, carbonyls and RuO₄), all four methods put the way from the gaseous precursor to the film too far uphill, by a mean 1.6 to 1.9 eV a molecule (47% to 57% of the mean size). Their spread doesn't show this error, and how it's shared among the steps is unknown.", "A random 162 steps were searched again on PET-MAD alone, about three times as hard and from another seed. In rev-vdW-DF2 its top was over 0.1 eV lower (about 14% of a typical barrier) in 24, and that much higher in 11. Only 10 of the lower ones were converged saddles that lead to the products, and those were at most 0.5 eV lower.", "As a test of the program alone, VASP made r²SCAN+rVV10 single points on the same structures for 1099 steps of smaller fragments without spin. Its barriers differed from our DFT code's by a mean 0.004 eV (0.6% of their mean size), and by at most 0.03."], "outcome": "The top is a saddle that was converged on DFT's forces, with a negative curvature along its mode. DFT relaxations from its two sides gave the structures before and after it. Those could stop at 0.05 eV/Å, so either may be a shelf and no true minimum.", "top_above_the_reactants_eV": {"rev-vdW-DF2": 0.64, "r²SCAN+rVV10": 0.68, "optB88-vdW": 0.76, "RPBE": 1.38, "range": "0.74 eV, 86% of their mean size (0.12 eV without RPBE)"}, "reaction_energy_eV": {"rev-vdW-DF2": 0.21, "r²SCAN+rVV10": 0.21, "optB88-vdW": 0.35, "RPBE": 0.76, "range": "0.55 eV, 144% of their mean size (0.14 eV without RPBE)", "signs": "agree"}, "rates": {"about": "By transition-state theory, at kT/h over the highest in free energy of the top and the two sides, with no tunnelling, diffusion or count of equivalent paths. Where two fragments meet, a constant is per site, and is to be multiplied by both coverages. The adsorbate's atoms vibrate harmonically on a rigid slab, with imaginary modes and those under 50 cm⁻¹ raised to that, which understates the entropy of what is loosely bound.", "°C": [200, 300, 400], "forward": {"rev-vdW-DF2_zero_point_change_to_the_top_eV": -0.11, "rev-vdW-DF2_prefactor_over_the_top_at_300_°C_per_s": "9.1e+11", "log10_rate_constant_per_s": {"rev-vdW-DF2": [6.3, 7.3, 8.0], "r²SCAN+rVV10": [5.9, 7.0, 7.8], "optB88-vdW": [5.0, 6.2, 7.1], "RPBE": [-1.6, 0.8, 2.5], "range": [7.9, 6.5, 5.5], "range_without_RPBE": [1.3, 1.1, 0.9]}}, "backward": {"rev-vdW-DF2_zero_point_change_to_the_top_eV": -0.04, "rev-vdW-DF2_prefactor_over_the_top_at_300_°C_per_s": "1.8e+12", "log10_rate_constant_per_s": {"rev-vdW-DF2": [8.0, 8.8, 9.3], "r²SCAN+rVV10": [7.7, 8.5, 9.1], "optB88-vdW": [8.3, 9.0, 9.5], "RPBE": [6.0, 7.1, 7.9], "range": [2.3, 1.9, 1.6], "range_without_RPBE": [0.6, 0.5, 0.4]}}}, "in_rev-vdW-DF2": {"apart": {"Co(EtCp)*": "Co to 3 Co", "Co*": "Co to 3 Co", "(EtCp)*": "C to 1 Co (×4); C to 2 Co"}, "along_the_path": {"before": {"eV_against_the_top_on_the_structures_mesh": -0.05, "parting_Co1–C10_Å": 2.15, "bonded": "Co to 4 Co; C to 1 Co (×4); C to 2 Co"}, "top": {"eV_against_the_top_on_the_structures_mesh": 0.0, "parting_Co1–C10_Å": 2.71, "bonded": "Co to 3 Co; C to 1 Co (×4); C to 2 Co"}, "after": {"eV_against_the_top_on_the_structures_mesh": -0.01, "parting_Co1–C10_Å": 3.07, "bonded": "Co to 3 Co; C to 1 Co (×3); C to 2 Co"}}, "at_the_top": {"bonds_to_the_slab_Å": {"Co1–Co(s)": [2.22, 2.23, 2.26], "C9–Co(s)": [2.23], "C10–Co(s)": [2.14], "C12–Co(s)": [2.03], "C14–Co(s)": [2.26, 2.33], "C16–Co(s)": [2.0]}, "own_bonds_Å": {"C2–C6": 1.52, "C6–C9": 1.51, "C9–C10": 1.44, "C10–C12": 1.47, "C12–C14": 1.46, "C9–C16": 1.47, "C14–C16": 1.46}, "bader_charge_e": -0.47, "bader_charges_e": {"Co1": 0.07, "C2": 0.02, "C6": 0.06, "C9": -0.1, "C10": -0.15, "C12": -0.13, "C14": -0.2, "C16": -0.14}, "work_function_eV": {"clean": 5.21, "with_it": 3.82}, "d_band_centre_of_the_bonded_atoms_when_clean_eV": -1.39, "moment_of_the_cell_μB": {"clean": 106.89, "with_it": 106.98}, "largest_move_of_a_slab_atom_Å": 0.3, "wavenumbers_cm-1": "53 78 79 92 106 127 135 198 217 239 250 272 347 414 545 574 608 714 736 743 761 783 868 879 923 944 970 997 1032 1042 1118 1152 1236 1249 1254 1271 1329 1359 1367 1410 1418 1437 2865 2874 2890 2893 2940 2963 3003 3043 3065", "structure_Å": "Co1 0.00 0.00 1.64; C2 -1.45 3.34 3.32; H3 -1.00 2.50 3.87; H4 -0.88 3.47 2.38; H5 -1.32 4.25 3.92; C6 -2.93 3.10 3.04; H7 -3.47 3.03 4.00; H8 -3.36 3.99 2.53; C9 -3.29 1.86 2.26; C10 -2.56 0.62 2.28; H11 -1.66 0.50 2.91; C12 -3.47 -0.51 2.06; H13 -3.31 -1.48 2.52; C14 -4.80 0.07 1.87; H15 -5.72 -0.48 2.16; C16 -4.70 1.52 2.02; H17 -5.50 2.12 2.47; Co(s) -1.19 -0.84 -0.05; Co(s) 1.37 -0.80 0.04; Co(s) 0.11 1.45 -0.03; Co(s) -2.33 1.39 0.29; Co(s) -3.63 -0.79 0.06; Co(s) -4.91 1.38 0.04"}}, "doubts": ["Some of these results are doubtful; see the notes after them."], "notes_on_the_results": {"doubts": ["On a rigid slab the saddle has no imaginary mode, so its lowest one is left out of the rates."]}, "run_times": ["a search for a fragment's poses with the learned potential PET-MAD (81 atoms): 795 s on 16 vCPUs (AMD EPYC).", "a search for a step's saddles with the learned potential PET-MAD (81 atoms): 2,373 s on 16 vCPUs (Intel Xeon).", "rev-vdW-DF2 search for a saddle and its ends in our DFT code, with the learned potential PET-MAD choosing the steps, 2 runs (81 atoms): 499 to 2,540 s each on 16 vCPUs (AMD EPYC, Intel Xeon).", "rev-vdW-DF2 relaxation of a slab in our DFT code (64 atoms): 82 s on 16 vCPUs (Intel Xeon).", "rev-vdW-DF2 single point on a slab in our DFT code, with a search for lower electronic states, 3 runs (64 to 81 atoms): 138 to 294 s each on 16 vCPUs (AMD EPYC, Intel Xeon).", "r²SCAN+rVV10 single point on a slab in our DFT code, with a search for lower electronic states, 2 runs (64 to 81 atoms): 241 to 453 s each on 16 vCPUs (AMD EPYC).", "optB88-vdW single point on a slab in our DFT code, with a search for lower electronic states, 2 runs (64 to 81 atoms): 164 to 277 s each on 16 vCPUs (AMD EPYC, Intel Xeon).", "RPBE single point on a slab in our DFT code, with a search for lower electronic states, 2 runs (64 to 81 atoms): 124 to 207 s each on 16 vCPUs (AMD EPYC).", "searches for saddles and their ends with a learned potential, and not DFT (81 atoms): 22 s on one shared H100.", "rev-vdW-DF2 force constants of an adsorbate by finite differences in our DFT code, 3 runs (81 atoms): 545 to 1,129 s each on 16 vCPUs (AMD EPYC, Intel Xeon)."]}